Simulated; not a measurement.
{"step": "Ni(CH2CHCH2)(Cp)* + H* → Ni(Cp)* + CH3CHCH2*", "covered_by": "H*, 6 in the cell, or 5.2 a nm²", "abbreviations": {"Cp": "cyclopentadienyl, C5H5"}, "face": "NiSi₂(111)", "about": "Part of a network of reactions for the thermal atomic layer deposition of NiSi2 on itself. The slab was cut from the crystal at rev-vdW-DF2's lattice (a = 5.437 Å), and is 10.9 Å thick, with its lowest 50% of atoms held and Si outermost. In rev-vdW-DF2 it had the lowest surface energy of 18 endings of 9 low-index faces that aren't polar, each in its smallest cell, at chemical potentials midway between those of the film's equilibria with its two neighbouring solids. In rev-vdW-DF2's tests of this slab with Cl, CO and an adatom, a finer k-mesh than the energies' moved an energy of adsorption by up to 0.02 eV (2.5%), a wider cell (where the site was the same) by 0.009 eV (1.1%), and more held layers by 0.01 eV (1.2%), where the percentages are of those energies' mean size.", "method": "Plane-wave PAW DFT in our DFT code. rev-vdW-DF2 made the structures and vibrations, from starts that learned potentials proposed, and r²SCAN+rVV10, optB88-vdW and RPBE are single points on those structures. optB88-vdW is close kin to rev-vdW-DF2, so their agreement shows little. RPBE has no dispersion, so it binds large fragments too weakly, to the slab and to each other. A star marks what is adsorbed. Energies are electronic, with no zero-point energy unless they say so. PET-MAD ran with D3 dispersion. The slab is Ni36Si72, with its lowest 54 atoms held, in a cell of 1.15 nm² by 30 Å, with a dipole correction. Its k-mesh is 2×2 shifted for structures and 3×3 shifted for energies, which are extrapolated from a Gaussian smearing of 0.2 eV. Each energy had a search for lower electronic states. rev-vdW-DF2's also tested for a magnet, and the other methods have spin only where it found one. In a bond or a structure the slab's atoms are marked (s) and the layer's (l), and z is from the slab's highest atom under the layer alone. Atoms count as bonded within 1.22 times the sum of their covalent radii plus 0.1 Å, and hollows of different stacking aren't told apart. Wavenumbers are with the slab held still, so by the reduced mass the stretch of a bond to one of its atoms is too low, by up to about half where that atom is much the lighter. The layer is held still too, so the stretch of a heavy atom's bond to one of its light atoms can be several times too low. The layer's copies are spectators, and whatever the equation names is added to them. Every structure has that same count, which stay whole on the slab but are arranged anew, and its energy is taken against the layer alone, as its own search arranged it, which needn't be the lowest way. What is added can squeeze the spectators into the rest of a small cell, which can cost more than on a wide face at this coverage. Only a metal atom that is added, bare or in a complex, may bond to spectators, and not if one of its ligands is their like. Any other bond to one counts as another species, and so as another step. Whether such a layer would form, or last at a process's temperature, isn't tested here. Each reactant and product is at its lowest found, in a cell of its own with the whole layer. But Ni(CH2CHCH2)(Cp)* was sought by landing the free molecule, so a lower form may lie behind a barrier. A path may pass through such a form, and the values still count from the given one.", "the_layer_alone_in_rev-vdW-DF2": {"copies_by_their_bonds": {"H to 1 Si": 6}}, "search": "The learned potential PET-MAD began 64 scans, and refined the lowest. DFT tried 3 of its lowest paths, and a lower one may exist. Moves between sites, of the spectators too, are taken to be faster than the step.", "known_errors": ["Against 15 barriers of small molecules on Ru, Rh, Ir and NiAl, derived from measurements (three are those of functionals that match molecular beams, one of them RPBE), the mean absolute error was 0.41 eV (46% of the mean size) in rev-vdW-DF2, 0.50 (55%) in r²SCAN+rVV10, 0.35 (39%) in optB88-vdW and 0.16 (18%) in RPBE. On average rev-vdW-DF2 put the 7 from the gas 0.56 eV (77%) too low, the 5 splittings on the surface 0.29 eV (31%) too low and the 3 recombinations 0.28 eV (22%) too high. In rev-vdW-DF2, 29 differences between them of over 0.2 eV (0.87 on average) were 58% off, and 86% had the right sign. So rev-vdW-DF2 missed our pass mark (0.2 eV and 25%, with differences under 50% off and 85% right in sign). RPBE met it. Trends between faces are barely tested. No measured case had a halogen, a precursor or a large ligand, or was on Mo or a silicide.", "In all 26 whole reactions that were checked against tabulated enthalpies (of metal halides, carbonyls and RuO₄), all four methods put the way from the gaseous precursor to the film too far uphill, by a mean 1.6 to 1.9 eV a molecule (47% to 57% of the mean size). Their spread doesn't show this error, and how it's shared among the steps is unknown.", "That check is of clean faces. Among spectators only two values were checked, water's binding among O on Ru and CO's barrier to burning among O on Rh (with 0.44 of a layer, against the measured 0.5), and the mean absolute error was 0.18 eV (20% of the mean size) in rev-vdW-DF2, 0.33 (37%) in r²SCAN+rVV10, 0.18 (21%) in optB88-vdW and 0.27 (30%) in RPBE. These are too few for a pass.", "A lower arrangement may exist. A fragment that is no step's reactant has seldom had such a start.", "Of 161 random states and tops on covered faces, a search twice as long from another seed found one lower by over 0.1 eV for 29 (18%), by 1.12 eV at most, and only a higher one for 25. It found one for 1 of the 2 that had none.", "In 14 random cases with no spin in the narrower cells, VASP's r²SCAN+rVV10 gave the saddles' heights over their two ends within 0.008 eV of this program's on average (1.0% of their mean size), and 0.04 eV at worst."], "outcome": "On the lowest proposed path DFT couldn't converge this step's saddle, so the barrier is only an estimate, which may be too high or too low. The top is no stationary point: DFT relaxed it with its reacting coordinates held where PET-MAD's path was highest, and with springs on any other bond within the adsorbate that was about to part. ", "in_rev-vdW-DF2": {"apart": {"Ni(CH2CHCH2)(Cp)*": "Ni to 1 Si; C to 1 Si", "H*": "H to 1 Si"}, "at_the_top": {"bonds_to_the_slab_Å": {"Ni1–Si(s)": [2.24], "H20–Ni(s)": [1.63], "H20–Si(s)": [1.75]}, "own_bonds_Å": {"C2–C5": 1.34, "Ni1–C7": 1.99, "C5–C7": 1.48, "Ni1–C10": 2.1, "Ni1–C12": 2.12, "C10–C12": 1.44, "Ni1–C14": 2.14, "C12–C14": 1.42, "Ni1–C16": 2.13, "C14–C16": 1.43, "Ni1–C18": 2.14, "C10–C18": 1.42, "C16–C18": 1.43}, "bader_charge_e": -0.43, "bader_charges_e": {"Ni1": 0.35, "C2": -0.09, "C5": -0.03, "C7": -0.17, "C10": -0.1, "C12": -0.09, "C14": -0.09, "C16": -0.12, "C18": -0.09}, "work_function_eV": {"the_layer_alone": 4.86, "with_it": 4.4}, "moment_of_the_cell_μB": 0.43, "to_the_nearest_spectators_Å": ["H8–H(l) 2.18", "H17–H(l) 2.22", "H17–H(l) 2.24"]}}, "notes": ["The clean face's top is no saddle."], "run_times": ["a search for a fragment's layers with the learned potential PET-MAD (135 atoms): 2,853 s on 16 vCPUs (AMD EPYC).", "anneals by molecular dynamics, and relaxations with a learned potential, and not DFT (114 atoms): 107 s on one shared H100.", "relaxations with a learned potential, and not DFT (114 atoms): 1 s on one shared H100.", "rev-vdW-DF2 relaxation of a slab in our DFT code, 5 runs (114 atoms): 42 to 92 s each on 16 vCPUs (AMD EPYC, Intel Xeon).", "rev-vdW-DF2 single point on a slab in our DFT code, with a search for lower electronic states, 3 runs (114 atoms): 54 to 390 s each on 16 vCPUs (AMD EPYC).", "a search for a fragment's poses with the learned potential PET-MAD (127 atoms): 819 s on 16 vCPUs (AMD EPYC).", "a search for a step's saddles with the learned potential PET-MAD, 2 runs (128 to 134 atoms): 6,078 to 6,619 s each on 16 vCPUs (AMD EPYC).", "a search for a fragment's poses among spectators with the learned potential PET-MAD (133 atoms): 1,194 s on 16 vCPUs (AMD EPYC).", "rev-vdW-DF2 search for a saddle and its ends in our DFT code, with the learned potential PET-MAD choosing the steps (134 atoms): 14,177 s on 16 vCPUs (Intel Xeon).", "r²SCAN+rVV10 single point on a slab in our DFT code, with a search for lower electronic states (114 atoms): 431 s on 16 vCPUs (Intel Xeon).", "optB88-vdW single point on a slab in our DFT code, with a search for lower electronic states (114 atoms): 88 s on 16 vCPUs (Intel Xeon).", "RPBE single point on a slab in our DFT code, with a search for lower electronic states (114 atoms): 103 s on 16 vCPUs (Intel Xeon).", "rev-vdW-DF2 single point on a slab in our DFT code, with a search for lower electronic states (134 atoms): 371 s on 32 vCPUs (Intel Xeon).", "r²SCAN+rVV10 single point on a slab in our DFT code, with a search for lower electronic states (134 atoms): 441 s on 32 vCPUs (AMD EPYC).", "optB88-vdW single point on a slab in our DFT code, with a search for lower electronic states (134 atoms): 328 s on 32 vCPUs (Intel Xeon).", "RPBE single point on a slab in our DFT code, with a search for lower electronic states (134 atoms): 216 s on 32 vCPUs (Intel Xeon).", "rev-vdW-DF2 force constants of an adsorbate by finite differences in our DFT code, 4 runs (134 atoms): 1,506 to 1,716 s each on 16 vCPUs (Intel Xeon)."]}